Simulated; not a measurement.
{"formula": "Ca3Cu4Sn4", "space_group": "Immm", "property": "plasma frequency and Fermi velocity", "method": {"name": "r²SCAN", "program": "The DFT code and BoltzTraP2 26.3.1", "known_error": "In our tests on 28 metals, its plasma frequencies missed the measured ones by 13% in the median and were mostly too high, most of all in the magnets Fe and FeSn, at 1.7 and 2.6 times the measured."}, "notes": ["BoltzTraP2 interpolated the bands from 1110 irreducible k-points. The sums over the Fermi surface are at 300 K, without spin–orbit coupling. The plasma frequency is Drude's, unscreened. All electrons are taken to have one mean free path λ, which isn't calculated. Correlations that make electrons heavier are left out."], "structure": {"cell": {"a": 4.543, "b": 7.078, "c": 14.647}, "sites": [["Ca", "2a", 0, 0, 0], ["Ca", "4j", 0.5, 0, 0.3714], ["Cu", "8l", 0, 0.3204, 0.3289], ["Sn", "4h", 0, 0.1988, 0.5], ["Sn", "4i", 0, 0, 0.2221]], "relaxed_in": "r²SCAN", "starting_structure": "a calculated one from the Alexandria database"}, "values": {"plasma_frequency_eV": 3.8, "rms_fermi_velocity_1e5_m_per_s": 5.0, "resistivity_times_mean_free_path_1e-16_ohm_m2": 18.4, "lowest_plasma_frequency_eV": 3.49, "highest_plasma_frequency_eV": 4.17, "resistivity_times_mean_free_path_along_best_axis_1e-16_ohm_m2": 15.4, "resistivity_times_mean_free_path_along_worst_axis_1e-16_ohm_m2": 20.7}, "ground_state": {"method": "r²SCAN", "program": "dft", "energy_above_hull_meV_per_atom": 39, "magnetic_order": "none"}, "notes_on_the_results": {"notes": ["The plasma frequency is 4.17 eV along a, 3.70 along c and 3.49 along b, with a root mean square of 3.80. On their own k-mesh, these sums have 0.47 states per eV and atom at the Fermi level.", "The resistivity times λ is 15.4 × 10⁻¹⁶ Ω m² along a, 20.1 along b and 20.7 along c, with a harmonic mean of 18.4."]}, "run_times": {"this_property": ["r²SCAN single point with band energies, 7 runs (11 atoms, 192 k-points): from 10 s (bands at 65 k-points) to 36 s (bands at 1,110 k-points) on 16 vCPUs (AMD EPYC), summing to 2.5 min.", "BoltzTraP2, band interpolation and Boltzmann transport, 4 runs (11 atoms, 6 bands): from 3 s (65 irreducible k-points) to 13 s (1,110 irreducible k-points) on 4 vCPUs, summing to 27 s.", "Together these used 42 vCPU-minutes."]}}